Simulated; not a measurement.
{"formula": "La2PSe", "space_group": "Pmmn", "property": "electric field gradients and quadrupole couplings", "method": {"name": "r²SCAN+rVV10", "program": "dft", "known_error": "In our tests on 74 crystals, 83 quadrupole couplings of various elements lay typically 10% from the measured ones, and within 25% four times in five, though small ones can be far off."}, "notes": ["The gradients are for atoms at rest. Vzz is the tensor's principal value of largest size. A coupling is the size of eQVzz/h, for the isotope's tabulated quadrupole moment Q (Stone, IAEA, INDC(NDS)-0833, 2021). A site's number counts its element's sites in the structure's order."], "caution": "Some of these results are doubtful; see the notes after them.", "values": {"sites": {"La1": {"Vzz_1e21_V_per_m2": -4.0, "asymmetry": 0.07, "Vzz_axis": "along b (towards a neighbouring P)", "isotope": "139La", "quadrupole_coupling_size_MHz": 19.9, "highest_NQR_line_MHz": 4.26}, "La2": {"Vzz_1e21_V_per_m2": 3.48, "asymmetry": 0.15, "Vzz_axis": "along b (towards a neighbouring Se)", "isotope": "139La", "quadrupole_coupling_size_MHz": 17.4, "highest_NQR_line_MHz": 3.71}, "P": {"Vzz_1e21_V_per_m2": 1.11, "asymmetry": 0.48}, "Se": {"Vzz_1e21_V_per_m2": -1.27, "asymmetry": 0.57}}}, "structure": {"origin_choice": 2, "cell": {"a": 4.27, "b": 6.055, "c": 8.619}, "sites": [["La", "2a", 0.25, 0.25, 0.1136], ["La", "2a", 0.25, 0.25, 0.6398], ["P", "2b", 0.25, 0.75, 0.1268], ["Se", "2b", 0.25, 0.75, 0.6224]], "relaxed_in": "r²SCAN+rVV10", "starting_structure": "a calculated one from the Alexandria database"}, "ground_state": {"method": "r²SCAN+rVV10", "program": "dft", "energy_above_hull_meV_per_atom": 6, "magnetic_order": "none"}, "notes_on_the_results": {"notes": ["At P and Se, a coarser mesh of k-points may change the gradient by up to a quarter, or by 0.04 × 10²¹ V/m² where it is small.", "The remaining notes are on the crystal's structure and ground state.", "The crystal lies 6 meV per atom above another structure of this formula, one from Alexandria in space group R-3m."]}, "run_times": {"this_property": ["r²SCAN+rVV10 single point with electric field gradients, 2 runs (8 atoms): 18 s (880 k-points) and 28 s (1,764 k-points) on 16 vCPUs (Intel Xeon)."]}}